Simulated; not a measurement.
{"compound": "Mn(CO)5Br", "formula": "C5BrMnO5", "g_per_mol": 274.9, "ligands_with_charges_guessed_from_their_bond_lengths": {"CO": "[C-]#[O+], bound by 1 C", "Br": "[Br-], bound by 1 Br"}, "crystal": "The start is a measured structure (at 100 K, Haghiri et al., 2003, doi:10.1107/S1600536803017197; COD 2202700). As it's used here, it's in Pnma and is made of molecules, with 4 C5BrMnO5 in a primitive cell.", "method": "Plane-wave PAW DFT in VASP 6.6.1, at 520 eV, without spin–orbit coupling. rev-vdW-DF2 relaxed the crystal, with its cell and in its starting symmetry unless a mode at Γ proved clearly unstable, and the free molecule. r²SCAN-D4, r²SCAN+rVV10 and, in all but the dearest crystals, PBE0-D4 are single points on those structures. The compound is taken to stay this crystal and to evaporate whole: melting, other crystal forms, the loss of a ligand and decomposition weren't calculated, so a value doesn't show that it can be sublimed. Each molecule is in a cube that keeps it over 9 Å from its images, with a dipole correction. The crystal's k-mesh is 3×2×2 for its energies, in a primitive cell of 6.0×11.2×11.6 Å. PBE0's exact exchange is cut off at 7 Å in both phases. No larger or smaller molecule was tried in the vapour. Every method shares rev-vdW-DF2's harmonic vibrations. The crystal has no thermal expansion or disorder, which overstates the entropy of sublimation and the pressure. The gas is ideal, with one conformer and any mirror image. Above its melting point the real pressure is the liquid's, which is lower. The vibrations come from finite differences, of 0.015 Å in the gas and 0.015 Å in the crystal, in a cell of 96 atoms at one k-point, with Phonopy and no dipole–dipole correction. Imaginary modes count as real, and none as under 8 cm⁻¹.", "known_errors": ["In a check against measurements, rev-vdW-DF2 met our marks for enthalpies and temperatures, but missed our mark for changes between like compounds. They're mostly halides, carbonyls, cyclopentadienyls and β-diketonates, with no amide or alkoxide. Some vibrations, single points and gases' shapes were redone after its first scores.", "On 69 measured crystals the enthalpy's mean error was 13% in rev-vdW-DF2, 13% in r²SCAN-D4, 19% in r²SCAN+rVV10 and 11% in PBE0-D4, with biases of +8%, +3%, +17% and +3%. Part of that is the measurements', as two of one compound differ by 13% on average, in the 39 that have several. In rev-vdW-DF2 the change between 92 like pairs was off by 14 kJ/mol (81% of its mean size), with the right sign in 40 of the 53 changes of 10 kJ/mol or more.", "On 29, the kelvins at which a measured pressure is reached were off by 8%, 12%, 8% and 12%, in that order of methods, and the pressures by a mean 1.0, 1.6, 1.0 and 1.7 powers of ten. For the 16 metal-organics, hypothetical packings included, log10 of the calculated pressure over the measured one averaged +1.2, +1.9, +0.1 and +2.4, and 9 M(acac)3's entropies of sublimation were 12 to 20% too high, which r²SCAN+rVV10's high enthalpies offset.", "Hypothetical packings were off by 24% in 25 enthalpies and 15% in 6 temperatures, in rev-vdW-DF2. The worst temperature, ZrBr4's, was off by -44%.", "A second DFT program, our DFT code, repeated 44 early crystals' static energies on the same structures. It differed by a mean 1.5% in r²SCAN+rVV10, but was always lower in rev-vdW-DF2: by 4 to 7% for compounds with carbon, and by up to 18% for halides.", "In small crystals, 680 eV (six tested) or finer grids (five) moved the static energies by 0.6% at most. Another 3 Å on the least vacuum and the mesh's least repeat (eleven) moved them by up to 0.3%, or 2% in SbI3. A larger cell for the vibrations moved six crystals' entropies by up to 1.6%, and their lowest optical modes by up to 7%, but in 39 whose first cell had forces of over 0.04 eV/Å it moved the entropy by up to 6%, and in 17 of those a low mode by 10 to 58%. ", "For a random 30 early molecules of over 35 atoms, a longer search of the gas's shapes, from another seed, gained at most 0.6 kJ/mol (0.3% of the static energy). "], "spin": {"net_unpaired_electrons": "0", "about": "No other spin of the crystal's own molecule was calculated."}, "sublimation": [{"change": "Mn(CO)5Br, crystal → Mn(CO)5Br, gas", "static_energy_kJ_per_mol": {"rev-vdW-DF2": 78.6, "r²SCAN-D4": 82.7, "r²SCAN+rVV10": 91.4, "PBE0-D4": 87.2, "range": "12.8 kJ/mol, 15% of their mean size"}, "enthalpy_at_298_K_kJ_per_mol": {"rev-vdW-DF2": 73.9, "r²SCAN-D4": 77.9, "r²SCAN+rVV10": 86.6, "PBE0-D4": 82.4, "range": "12.7 kJ/mol, 16% of their mean size"}, "entropy_at_298_K_and_1_bar_J_per_mol_K": 200, "zero_point_change_kJ_per_mol": -2.8}], "vapour_pressure_over_the_crystal": {"°C": [-25, 25, 75], "log10_Pa": {"r²SCAN-D4": [-1.0, 1.8, 3.8], "r²SCAN+rVV10": [-2.8, 0.3], "PBE0-D4": [-1.9, 1.0, 3.1]}, "K_at_which_it_is_133_Pa_(1_Torr)": {"rev-vdW-DF2": 289, "r²SCAN-D4": 305, "r²SCAN+rVV10": 339, "PBE0-D4": 323, "range": "50 K, 16% of their mean size"}}, "parts_of_the_first_static_energy_kJ_per_mol": {"parting_the_rigid_molecules_in_rev-vdW-DF2": 80.7, "their_relaxing_in_the_gas_in_rev-vdW-DF2": -2.1, "the_D4_term_of_r²SCAN-D4": 43.6, "the_D4_term_of_PBE0-D4": 82.2}, "in_rev-vdW-DF2": {"mean_bonds_Å": {"measured": {"Mn–Br": 2.516, "Mn–C": 1.876}, "relaxed_crystal": {"Mn–Br": 2.527, "Mn–C": 1.845}, "gas": {"Mn–Br": 2.516, "Mn–C": 1.842}}, "crystal": {"density_g_per_cm3": 2.32, "short_contacts_between_molecules_Å": {"Br···C": 3.56, "O···C": 3.21, "O···O": 3.07, "Br···Mn": 4.25}, "lowest_optical_modes_at_Γ_cm-1": "29 31 31 34 36 47 53 53 54 55 56 58", "space_group": "Pnma", "hall_symbol": "-P 2ac 2n", "cell_Å_and_degrees": [11.642, 11.244, 6.011, 90.0, 90.0, 90.0], "fractional_sites": "Br 0.7541 0.7500 0.6143; Mn 0.8829 0.7500 0.9527; O 0.0344 0.7500 0.3476; O 0.7249 0.9387 0.1323; O 0.0169 0.9469 0.7353; C 0.9740 0.7500 0.1939; C 0.7858 0.8663 0.0662; C 0.9675 0.8691 0.8157"}, "gas": {"Mn(CO)5Br": {"search": "The learned potential OrbMol-v2 relaxed 32 shaken starts, with any groups turned, and no other isomer tried. DFT relaxed the shape that it has in the crystal's start, and the potential's lowest. They ended within 0.3 kJ/mol.", "ligand_atoms_at_bonding_distance": "Mn has 1 Br and 5 C", "dipole_D": 2.33, "symmetry_within_0.3_Å": {"symmetry_number": 4}, "lowest_modes_cm-1": "54 61 61 83 83 90 100 102 102 225 365 406", "structure_Å": "Br 0.248 -1.576 -1.122; Mn -0.072 0.457 0.326; O -0.449 2.848 2.029; O 2.108 1.673 -1.347; O -2.090 1.291 -1.739; O 2.011 -0.793 2.093; O -2.186 -1.175 1.702; C -0.301 1.911 1.361; C 1.271 1.219 -0.698; C -1.319 0.983 -0.940; C 1.212 -0.302 1.425; C -1.379 -0.538 1.183"}}}, "run_times": ["r²SCAN single point on a molecule, to choose its spin, in VASP (12 atoms): 49 s on 16 vCPUs (Intel Xeon).", "rev-vdW-DF2 relaxation of a crystal and its cell in VASP (48 atoms): 806 s on 16 vCPUs (AMD EPYC).", "rev-vdW-DF2 force constants of a crystal by finite differences in VASP (96 atoms): 2,361 s on 16 vCPUs (Intel Xeon).", "phonons and free energies from the force constants, in Phonopy (48 atoms): 3 s on 4 vCPUs (AMD EPYC).", "single points on a crystal, up to r²SCAN+rVV10, in VASP (48 atoms): 398 s on 16 vCPUs (AMD EPYC).", "single points on a crystal, up to PBE0, in VASP (48 atoms): 4,545 s on 16 vCPUs (AMD EPYC).", "rev-vdW-DF2 single point on a molecule in its crystal's shape, in VASP (12 atoms): 88 s on 16 vCPUs (AMD EPYC).", "a search of a molecule's shapes, with the learned potential OrbMol-v2 (12 atoms): 32 s on 8 vCPUs (AMD EPYC).", "rev-vdW-DF2 relaxation of a molecule in VASP, 2 runs (12 atoms): 408 to 633 s each on 16 vCPUs (AMD EPYC, Intel Xeon).", "rev-vdW-DF2 force constants of a molecule by finite differences in VASP (12 atoms): 1,018 s on 16 vCPUs (AMD EPYC).", "single points on a molecule, up to r²SCAN+rVV10, in VASP (12 atoms): 384 s on 16 vCPUs (AMD EPYC).", "single points on a molecule, up to PBE0, in VASP (12 atoms): 108 s on 16 vCPUs (Intel Xeon)."]}